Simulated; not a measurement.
{"formula": "W2Ni3Si", "space_group": "P6_3/mmc", "property": "magnetic ordering temperature, exchange couplings and magnons", "method": {"name": "r²SCAN linear response, with a classical Monte Carlo", "program": "The DFT code and UppASD 6.0.2"}, "notes": ["The spins are turned slightly, with all the electrons free to relax, and the energy is mapped on E = −Σ J e·e over pairs of unit vectors, so a positive J favours parallel spins.", "The model leaves out anisotropy, which can hold a collinear order against a small gain.", "The Curie–Weiss temperature is much rougher than an ordering temperature, and can have the wrong sign where couplings compete.", "A coupling's neighbours are the number of such pairs that an atom of its first site has, on average.", "The values leave out spin–orbit coupling."], "caution": "Some of these results are doubtful; see the notes after them.", "values": {"curie_temperature_K": null, "mean_field_temperature_K": null, "curie_weiss_temperature_K": 322, "model_keeps_the_order": false, "magnon_bandwidth_meV": null, "mean_spins_with_what_they_induce_μB": {"Ni": 0.53}, "chief_couplings": [{"pair": "Ni–Ni", "distance_Å": 2.32, "neighbours": 2, "J_meV": 20.2}, {"pair": "Ni–Ni", "distance_Å": 2.4, "neighbours": 2, "J_meV": 14.8}, {"pair": "Ni–Ni", "distance_Å": 3.98, "neighbours": 4, "J_meV": 0.33}, {"pair": "Ni–Ni", "distance_Å": 4.09, "neighbours": 4, "J_meV": -2.1}, {"pair": "Ni–Ni", "distance_Å": 4.61, "neighbours": 4, "J_meV": -0.7}, {"pair": "Ni–Ni", "distance_Å": 4.72, "neighbours": 4, "J_meV": 4.9}, {"pair": "Ni–Ni", "distance_Å": 4.72, "neighbours": 2, "J_meV": -0.8}, {"pair": "Ni–Ni", "distance_Å": 5.18, "neighbours": 8, "J_meV": 0.7}]}, "structure": {"cell": {"a": 4.722, "c": 7.471}, "sites": [["W", "4f", "1/3", "2/3", 0.0654], ["Ni", "6h", 0.8304, 0.6608, 0.25], ["Si", "2a", 0, 0, 0]], "relaxed_in": "r²SCAN", "starting_structure": "a calculated one from the Materials Project"}, "ground_state": {"method": "r²SCAN", "program": "dft", "energy_above_hull_meV_per_atom": 7, "magnetic_order": "ferromagnetic", "kind_of_order_is_decided_in_this_method": false}, "notes_on_the_results": {"notes": ["In this calculation it is a metal. The moment on W (0.13 μB) counts as induced, and not as a spin. Induced moments are by Hirshfeld's partitioning.", "All of one atom's couplings add up to: Ni +83.2 meV. The model fades them out between 12 and 24 Å, and each sum is of the faded ones, though the chief couplings are given whole.", "Cooled in UppASD, the model ends in a spiral with a period of about 22 Å, 0.92 meV per spin below this order. That gain is 2.2% of the cooled state's energy. In that state the Ni–Ni pairs at 5.18 Å that are parallel in this order have a mean cosine of +0.50, and the Ni–Ni pairs at 8.52 Å that are parallel in this order have a mean cosine of 0.00.", "In a classical Monte Carlo (UppASD) the cooled state orders at 203 K, against 329 K in mean field. Since that state isn't the collinear order that was calculated, neither of its temperatures is given as a value. Moments this small change their size as they turn, which the model leaves out, so the temperatures may be wrong by a factor of two or more.", "The response is on a k-mesh of 847 points, with a smearing of 0.1 eV.", "A metal's distant couplings converge slowly. In our test on 142 metals of up to 16 atoms, by the force theorem, a k-mesh 1.5 times as fine, with the couplings faded out by 36 Å, changed the mean-field temperature by a median 1%. It changed those stiffnesses and magnon speeds that we would give as values by a median 3%, and one in ten by over 14%, and it reversed the order's stability against small turns in 9 of the metals.", "The remaining notes are on the crystal's structure and ground state.", "The crystal lies 7 meV per atom above another structure of this formula, one from our own calculations in space group R-3m.", "The magnetic order is undecided, since the lowest states are too close to rank with confidence. DFT often gives a metal weak moments that the real one lacks, so this one's may not be real."]}, "run_times": {"this_property": ["r²SCAN single point (12 atoms, 144 k-points, spin-polarised, light settings): 11 s on 4 vCPUs (AMD EPYC).", "r²SCAN single point with exchange couplings (12 atoms, 847 k-points, spin-polarised): 5.2 min on 16 vCPUs (Intel Xeon).", "UppASD, classical Heisenberg Monte Carlo temperature scan with the model's ground state (6 spins and 7,278 couplings per cell, supercells of some thousands of spins): 21 min on 4 vCPUs (AMD EPYC).", "Together these used 2.8 vCPU-hours."]}}